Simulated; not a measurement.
{"formula": "Sr2Ag4SbAs3", "space_group": "P-4m2", "property": "Mössbauer parameters", "of": {"nucleus": "121Sb"}, "method": {"name": "r²SCAN", "program": "dft", "known_error": "In our tests its isomer shifts missed 16 measured ones by 0.5 mm/s on average, and its quadrupole couplings missed 83 measured ones of various elements, three of them Sb's, by 10% in the median."}, "notes": ["The parameters are for atoms at rest. Velocities are for the γ ray of 37.13 keV. The coupling is eQVzz, for the ground level's tabulated quadrupole moment Q of −543 mb (Stone, IAEA, INDC(NDS)-0833, 2021).", "The isomer shift is against InSb, from the density at the nucleus by a straight line that is fitted to the measured shifts of 16 sites. In our tests that line put InSb itself at +0.47 mm/s, and not at zero. How well it ranks similar crystals hasn't been tested.", "Spin–orbit coupling is left out, which can move the gradients at and beside Sb. In our tests it moved some heavy elements' by next to nothing, and Bi's in Bi₂Se₃ by over half."], "structure": {"cell": {"a": 4.468, "c": 11.617}, "sites": [["Sr", "2g", 0, 0.5, 0.2305], ["Ag", "1a", 0, 0, 0], ["Ag", "1b", 0.5, 0.5, 0], ["Ag", "2g", 0, 0.5, 0.6453], ["Sb", "1c", 0.5, 0.5, 0.5], ["As", "1d", 0, 0, 0.5], ["As", "2g", 0, 0.5, 0.8641]], "relaxed_in": "r²SCAN", "starting_structure": "a calculated one from the Alexandria database"}, "values": {"sites": {"Sb": {"isomer_shift_mm_per_s": -1.97, "quadrupole_coupling_mm_per_s": 11.86, "Vzz_1e21_V_per_m2": -27.1, "asymmetry": 0, "Vzz_axis": "along c"}}}, "ground_state": {"method": "r²SCAN", "program": "dft", "energy_above_hull_meV_per_atom": 62, "magnetic_order": "none"}, "notes_on_the_results": {"notes": ["By Löwdin's projections, Sb's valence shell holds 1.73 s and 3.49 p electrons, of which the p orbital along the axis of Vzz holds 1.39 electrons, and the two across it 1.05 each on average. These counts move charge from anions to cations, so they compare only between sites with like neighbours, and to about 0.03 electron. In our tests such counts followed large changes of a gradient, but not always those of about 10%. In a few test crystals an s electron was worth about −19 mm/s of shift, and a p electron +1."]}, "run_times": {"this_property": ["r²SCAN single point with electric field gradients (10 atoms, 1,620 k-points): 26 s on 16 vCPUs (AMD EPYC).", "r²SCAN single point with electric field gradients (10 atoms, 784 k-points): 61 s on 4 vCPUs (AMD EPYC).", "r²SCAN single point (10 atoms, 384 k-points): 55 s on 4 vCPUs (AMD EPYC).", "Together these used 15 vCPU-minutes."]}}